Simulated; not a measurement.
{"formula": "CuZnP2O7", "space_group": "P-1", "property": "magnetic ground state among collinear orders", "method": {"name": "r²SCAN", "program": "dft", "known_error": "On insulators without a U in our tests, it told rightly whether a magnet has a net moment or is an antiferromagnet in 124 of 135, missed measured ordered moments by 0.4 μB on average, and gave an order to 9 of 22 that really have none. Its competing phases and elements may have used any of our builds. Put on one zero, their energies agreed within 0.13 meV per atom in nine of ten, but about one magnetic run in fifty ended in another state."}, "notes": ["The moments are spins alone, and a site's is that within a sphere whose radius is about 0.4 of its atom's shortest bond.", "A label such as O1 counts that element's sites, in the structure's order."], "caution": "Some of these results are doubtful; see the notes after them.", "values": {"magnetic_order": "antiferromagnetic", "kind_of_order_is_decided_in_this_method": true, "net_moment_μB_per_formula_unit": 0.0, "site_moments_μB": {"Cu": [0.72, -0.72], "O1": [0.05, -0.05], "O3": [0.05, -0.05], "O4": [0.03, -0.03], "O6": [0.05, -0.05]}, "list_of_orders": [{"order": "the ground state's order (spins opposed in none of the Cu–Cu pairs at 3.89 Å, none at 4.84 Å, all at 5.07 Å and none at 5.25 Å)", "energy_meV_per_magnetic_atom": -9.5}, {"order": "spins opposed in all of the Cu–Cu pairs at 3.89 Å, none at 4.84 Å, all at 5.07 Å and none at 5.25 Å", "energy_meV_per_magnetic_atom": -9.5}, {"order": "spins opposed in all of the Cu–Cu pairs at 3.89 Å, none at 4.84 Å, all at 5.07 Å and all at 5.25 Å", "energy_meV_per_magnetic_atom": -9.5}, {"order": "spins opposed in none of the Cu–Cu pairs at 3.89 Å, none at 4.84 Å, all at 5.07 Å and all at 5.25 Å", "energy_meV_per_magnetic_atom": -9.4}, {"order": "parallel spins", "energy_meV_per_magnetic_atom": 0}]}, "structure": {"cell": {"a": 5.368, "b": 6.313, "c": 7.467, "alpha": 81.36, "beta": 88.49, "gamma": 71.92}, "sites": [["Cu", "2i", 0.2232, 0.3408, 0.3218], ["Zn", "2i", 0.1741, 0.8423, 0.8543], ["P", "2i", 0.2729, 0.3028, 0.8804], ["P", "2i", 0.32, 0.8104, 0.4092], ["O", "2i", 0.1028, 0.5485, 0.8218], ["O", "2i", 0.1039, 0.1495, 0.9264], ["O", "2i", 0.1453, 0.0483, 0.3329], ["O", "2i", 0.1962, 0.6313, 0.3913], ["O", "2i", 0.4151, 0.2274, 0.7004], ["O", "2i", 0.4139, 0.8031, 0.6033], ["O", "2i", 0.4663, 0.2847, 0.0282]], "relaxed_in": "r²SCAN", "starting_structure": "a calculated one from the Alexandria database"}, "ground_state": {"method": "r²SCAN", "program": "dft", "energy_above_hull_meV_per_atom": 0}, "notes_on_the_results": {"notes": ["By their coarse meshes of k-points, the list's energies can be several meV off.", "Spins are parallel out to 4.84 Å, and opposed in all of the Cu–Cu pairs at 5.07 Å and in none at 5.25 Å. The spins form alternating (110) layers, 4.6 Å apart.", "This is the lowest state found from 17 collinear starts. The list's distances and energies, per Cu, are from rougher runs with fewer k-points, on the structure relaxed from parallel spins. With the full k-points, and relaxed only where that promised a gain, this state lies 9.5 meV per Cu below parallel spins. Relaxing this order promised next to no gain, so its structure is the one to which the parallel start relaxed. The list leaves out further states, from −5.3 up.", "Without a U, the gap in r²SCAN of a compound with moments on an open d shell can be several times too narrow."]}}